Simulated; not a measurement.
{"formula": "C2H30MgO18S2", "space_group": "R-3", "property": "refractive index and optical absorption", "method": {"name": "r²SCAN+rVV10 by independent particles, moved to HSE06's gap, without excitons, local fields, phonons or spin–orbit coupling", "program": "dft", "known_error": "In our tests on three crystals of molecules or rare-gas atoms the refractive index was 6 to 9% too high, partly because their relaxed cells are denser than the measured ones."}, "notes": ["The onsets rest on HSE06's gap, which is too narrow in such crystals, and leave out excitons, which lower a real edge and so take back much of that error, or reverse it. In our two tests, that gap lay 0.3 and 0.4 eV above the measured edge of absorption.", "The remaining notes are on the crystal's structure and ground state.", "In a crystal of molecules, the gap in r²SCAN+rVV10 was typically 35 to 45% narrower than by G₀W₀ in our tests."], "values": {"refractive_index_at_long_wavelengths": 1.44, "electronic_permittivity": 2.08, "refractive_index_at_589_nm": 1.45, "birefringence_at_long_wavelengths": 0.003, "birefringence_at_589_nm": 0.003, "abbe_number": 81, "onset_of_direct_absorption_at_1_per_μm_eV": 7.87, "onset_above_band_gap_eV": 0.62, "onset_of_direct_absorption_at_10_per_μm_eV": 8.82, "direct_absorption_at_589_nm_per_μm": 0, "efficiency_of_an_ideal_solar_cell_0.5_μm_thick_by_direct_absorption_percent": 0.0}, "structure": {"cell": {"a": 8.964, "c": 21.303}, "sites": [["Mg", "3a", 0, 0, 0], ["H", "18f", 0.0075, 0.1193, 0.394], ["H", "18f", 0.0326, 0.8113, 0.0953], ["H", "18f", 0.0451, 0.5867, 0.1662], ["H", "18f", 0.0242, 0.4848, 0.6135], ["H", "18f", 0.0775, 0.5827, 0.8716], ["C", "6c", 0, 0, 0.3784], ["O", "18f", 0.0085, 0.5402, 0.8332], ["O", "18f", 0.0067, 0.1601, 0.7243], ["O", "18f", 0.0205, 0.1985, 0.9458], ["S", "6c", 0, 0, 0.2957]], "relaxed_in": "r²SCAN+rVV10", "starting_structure": "a measured one from the Crystallography Open Database"}, "ground_state": {"method": "r²SCAN+rVV10", "program": "dft", "energy_above_hull_meV_per_atom": 37, "magnetic_order": "none"}, "notes_on_the_results": {"notes": ["Every transition is moved up by 1.32 eV, which makes the least direct gap 7.26 eV, as in HSE06. That is also its band gap, to within 0.02 eV.", "The transition across r²SCAN+rVV10's least direct gap, at Γ, is weak: its Kane energy 2|p|²/m is 0.03 eV, as a mean over polarisations (0.00 across c and 0.10 along c). The first transition at that point whose mean Kane energy is 1 eV or more lies 0.90 eV higher.", "Direct absorption that is under 1 per μm, but can still matter in a thick piece, begins at the least direct gap of 7.26 eV.", "Some polarisation reaches 1 per μm at 7.76 eV, and at 8.03 eV all of them do, a spread of 0.27 eV. By axis, it is first reached at 7.76 eV across c and 8.03 eV along c.", "Up to 14 eV, the mean ε₂, smoothed by 0.1 eV, has peaks of 2.0 at 11.8 eV and 1.9 at 13.8 eV.", "The remaining notes are on the crystal's structure and ground state.", "Its volume ends 6% smaller than in the measured structure from which it began. The calculation leaves out thermal and zero-point expansion."]}, "run_times": {"this_property": ["HSE06 single point with band energies (53 atoms, 16 k-points, bands at 2 k-points): 32 s on 16 vCPUs (AMD EPYC).", "r²SCAN+rVV10 single point with independent-particle optics (53 atoms, 50 k-points, 215 bands, k·p interpolation between the k-points): 32 s on 16 vCPUs (AMD EPYC).", "r²SCAN+rVV10 single point with independent-particle optics (53 atoms, 50 k-points, 1 k-point for the optics, 90 empty bands): 23 s on 16 vCPUs (AMD EPYC).", "Together these used 23 vCPU-minutes."]}}